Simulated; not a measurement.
{"formula": "Cu9Au2Zn", "space_group": "P4/mmm", "property": "relaxed structure and formation energy", "method": {"name": "r²SCAN", "program": "dft", "known_error": "On alloys and other crystals with few anions or none in our tests, it missed measured formation enthalpies by 0.05 eV per atom and volumes by 1.5% on average. Its competing phases and elements may have used any of our builds. Put on one zero, their energies agreed within 0.13 meV per atom in nine of ten, but about one magnetic run in fifty ended in another state."}, "notes": ["A learned potential took the relaxation's first steps, and DFT finished it. No distortion of lower symmetry was looked for, except any that an order of spins or orbitals brings, so the crystal may be unstable against one.", "The values with spin–orbit coupling rest on a further run, with no atom moved. All the others leave it out.", "The hull is built from a list of measured and predicted phases of these elements, in the same method. Most of those were relaxed by a learned potential and then loosely by DFT, which in a few left the potential's cell as it was.", "In our tests the cohesive energies of 22 transition metals missed by 0.4 eV per atom on average, and a compound carries its elements' errors in proportion.", "The states at the Fermi level are averaged over about 0.1 eV.", "A label such as Cu1 counts that element's sites, in the structure's order.", "The formation energy is relative to fcc Cu, fcc Au and hcp Zn.", "Our list of phases has no other structure of this formula, so none was compared."], "values": {"formation_energy_eV_per_atom": -0.046, "energy_above_hull_meV_per_atom": 9, "cohesive_energy_eV_per_atom": 3.66, "band_gap_eV": 0.0, "states_at_fermi_level_per_eV_per_atom": 0.28, "unenhanced_sommerfeld_coefficient_mJ_per_K2_per_mol_of_atoms": 0.67, "density_g_per_cm3": 11.26, "volume_Å3_per_atom": 12.67, "magnetic_order": "none", "formation_energy_with_spin_orbit_eV_per_atom": -0.054, "band_gap_with_spin_orbit_eV": 0.0, "states_at_fermi_level_with_spin_orbit_per_eV_per_atom": 0.29, "dimensions_of_bonding": 3, "is_polar": false, "nearest_neighbours_Å": {"Cu–Cu": 2.55, "Cu–Zn": 2.55, "Cu–Au": 2.62}, "neighbours": {"Cu1": "8 Cu at 2.55 Å and 4 Zn at 2.62 Å [cuboctahedron]", "Cu2": "8 Cu (4 at 2.62 and 4 at 2.66 Å) and 4 Au at 2.64 Å [cuboctahedron]", "Cu3": "4 Au at 2.62 Å and 8 Cu (4 at 2.64 and 4 at 2.66 Å) [cuboctahedron]", "Cu4": "8 Cu (2 at 2.55, 4 at 2.62 and 2 at 2.64 Å), 2 Zn at 2.55 Å and 2 Au at 2.66 Å [cuboctahedron]", "Au": "12 Cu (4 at 2.62, 4 at 2.64 and 4 at 2.66 Å) [cuboctahedron]", "Zn": "12 Cu (8 at 2.55 and 4 at 2.62 Å) [cuboctahedron]"}, "shortest_distances_of_other_pairs_Å": {"Au–Zn": 3.66, "Au–Au": 3.7, "Zn–Zn": 3.7}, "lowest_mixture_of_other_formulas": [{"formula": "Cu3Au", "space_group": "Pm-3m", "share_of_atoms": 0.333, "formation_energy_eV_per_atom": -0.041, "structure_is_from": "the Materials Project"}, {"formula": "Cu2AuZn", "space_group": "P4/mmm", "share_of_atoms": 0.333, "formation_energy_eV_per_atom": -0.124, "structure_is_from": "Alexandria"}, {"formula": "Cu", "share_of_atoms": 0.333}], "energy_above_that_mixture_meV_per_atom": 9}, "structure": {"cell": {"a": 3.703, "c": 11.09}, "sites": [["Cu", "1a", 0, 0, 0], ["Cu", "2e", 0, 0.5, 0.5], ["Cu", "2g", 0, 0, 0.3282], ["Cu", "4i", 0, 0.5, 0.1582], ["Au", "2h", 0.5, 0.5, 0.33], ["Zn", "1c", 0.5, 0.5, 0]], "relaxed_in": "r²SCAN", "before_relaxation": {"source": "a calculated one from the Alexandria database", "space_group": "P4/mmm", "cell": {"a": 3.74, "c": 11.351}, "sites": [["Cu", "1a", 0, 0, 0], ["Cu", "2e", 0, 0.5, 0.5], ["Cu", "2g", 0, 0, 0.3286], ["Cu", "4i", 0, 0.5, 0.159], ["Au", "2h", 0.5, 0.5, 0.3308], ["Zn", "1c", 0.5, 0.5, 0]]}}, "notes_on_the_results": {"notes": ["The relaxed crystal is itself among the listed phases, one from Alexandria.", "No lower state came from starting with parallel spins."]}, "run_times": {"relaxation_and_ground_state": ["The learned potential PET-MAD, first guess at the structure, which DFT may not use (12 atoms): 12 s on 4 vCPUs (AMD EPYC).", "r²SCAN single point, 5 runs (12 atoms): from 13 s (196 k-points, light settings) to 25 s (588 k-points) on 4 vCPUs (AMD EPYC), summing to 90 s.", "r²SCAN relaxation, 2 runs (12 atoms, 5 steps): 11 s (256 k-points) and 12 s (588 k-points) on 16 vCPUs (AMD EPYC).", "r²SCAN single point with band energies (12 atoms, 288 k-points, bands at 149 k-points): 18 s on 16 vCPUs (AMD EPYC).", "r²SCAN single point with density of states (12 atoms, 128 k-points, 1,024-point k-mesh for the density of states): 22 s on 4 vCPUs (AMD EPYC).", "r²SCAN+SOC single point with density of states (12 atoms, 128 k-points, 1,024-point k-mesh for the density of states): 29 s on 16 vCPUs (AMD EPYC).", "Together these used 27 vCPU-minutes."]}}